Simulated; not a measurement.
{"formula": "Pd5PtZn4", "space_group": "P4/mmm", "property": "orbital make-up of the electronic states", "method": {"name": "r²SCAN, with Löwdin's projections of the states", "program": "our DFT code", "known_error": "In our tests on 61 crystals, our DFT code and VASP agreed within 0.05 eV on a centre and 1 point on a share nine times in ten, but another choice of orbitals often changes a share by 10 to 60% of itself, and typically moves a centre by 0.1 eV, or by 0.3 for an early metal's d and 0.7 for a metal's p."}, "notes": ["Our DFT code projects the states on free atoms' orbitals, made orthogonal by Löwdin's method, and our own script averages over energy, so counts and shares are approximate.", "A shell's centre is the mean energy of the middle 80% of its filled states, over all its element's atoms, and its marks are the means around their 10% and 90% points. Its count includes its share of the bonds, so a formally empty shell has one too.", "In our tests against measurement (in arXiv:1505.05245 and arXiv:2007.11150), r²SCAN put the d states of Zn and Cd 1.6 to 3.2 eV too high.", "Energies are from the Fermi level, and states are counted down to −12 eV, or −17 for Zn 3d. A shell may have gaps between its marks, so its centre is a mean and needn't be a level. Weight in a distant band can pull a mark far out, and the centre too.", "Densities of states are of both spins, and are converged to about 5%, except beside narrow peaks and in dips. Those at the Fermi level are averaged over about 0.1 eV, so beside a steep edge they take in its tail.", "These states are calculated without spin–orbit coupling, which would split Pt 5d."], "caution": "Some of these results are doubtful; see the notes after them.", "values": {"filled_shells": {"Pd 4d": {"electrons_per_atom": 9.5, "centre_eV": -3.12, "lower_mark_eV": -5.3, "upper_mark_eV": -1.4}, "Pt 5d": {"electrons_per_atom": 9.1, "centre_eV": -2.62, "lower_mark_eV": -4.9, "upper_mark_eV": -0.4}, "Zn 3d": {"electrons_per_atom": 10.0, "centre_eV": -7.41, "lower_mark_eV": -7.8, "upper_mark_eV": -6.5}}, "states_at_the_fermi_level_per_eV_per_atom": 0.3, "mean_states_per_eV_per_atom_in_ranges_from_the_fermi_level": {"−1.5 to 0 eV": 0.61, "−0.3 to 0 eV": 0.4, "0 to 0.3 eV": 0.28, "0 to 1.5 eV": 0.31}, "shares_at_the_fermi_level_percent": {"Pd 4d": 29, "Pt 5d": 27, "Zn 3d": 1, "the rest": 43}, "states_at_the_fermi_level_per_eV_per_atom_of_its_element": {"Pd 4d": 0.17, "Pt 5d": 0.79, "Zn 3d": 0.007}}, "structure": {"cell": {"a": 2.863, "c": 17.246}, "sites": [["Pd", "1a", 0, 0, 0], ["Pd", "2g", 0, 0, 0.1959], ["Pd", "2g", 0, 0, 0.3873], ["Pt", "1d", 0.5, 0.5, 0.5], ["Zn", "2h", 0.5, 0.5, 0.0983], ["Zn", "2h", 0.5, 0.5, 0.2946]], "relaxed_in": "r²SCAN", "starting_structure": "a calculated one from the Alexandria database"}, "ground_state": {"method": "r²SCAN", "program": "our DFT code", "energy_above_hull_meV_per_atom": 42, "magnetic_order": "none"}, "notes_on_the_results": {"notes": ["Within 1.5 eV of the Fermi level the density of states, per eV and atom and averaged over about 0.1 eV, is highest (0.82) at −0.45 eV. Within 1.5 eV of the Fermi level it is lowest (0.27) at the upper end of that range.", "The rest of the states lies in shells that aren't named, such as most elements' outer s, or in no orbital, as between the atoms. At the Fermi level it is so large that the named shells are a poor description. Most metals' empty p shells aren't projected on, so their neighbours' counts and shares take in part of that weight."]}, "run_times": {"this_property": ["Our DFT code, r²SCAN single point with density of states (10 atoms, 432 k-points, 2,116-point k-mesh for the density of states): 12 s on 16 vCPUs (AMD EPYC)."]}}